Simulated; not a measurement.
{"formula": "Ca2Al(SO4)2ClF2·4H2O", "space_group": "I4/m", "property": "surface energy and band edges", "of": {"face": "(0 0 1)", "terminations": ["4 O, with Ca at 0.20 Å beneath it as cut", "F, with 4 H at 0.96 Å beneath it as cut"]}, "method": {"name": "r²SCAN on a slab, with HSE06 for the band edges that are marked so", "program": "dft", "known_error": "In our tests on ten faces, ionisation energies were on average 0.4 eV off in HSE06 and 0.8 in r²SCAN, and up to 1.1 and 1.7 too low (MgO), and seven faces' affinities 0.3 and 0.4 eV off on average, and up to 0.9 and 1.2; the surface energy is untested."}, "notes": ["The band edges are the crystal's own, and leave out the face's states in the gap, which either side may hold.", "The cut breaks 2.1 Ca–Cl (2.66 Å) and 2.1 Ca–F (2.22 Å) bonds per nm², besides 8.5 H···O (1.83 Å) hydrogen bonds, for the two new faces together.", "The slab's two sides differ, so its energy and stress are their means, and any pair of numbers is in the order of the terminations.", "The slab is bare and stoichiometric. A learned potential (PET-OMat) chose its cut and starting positions, from which r²SCAN relaxed it, with its middle held. A reconstruction may have been missed.", "The remaining notes are on the crystal's structure and ground state.", "The gap in r²SCAN is typically 20 to 30% too narrow, by our tests."], "caution": "Some of these results are doubtful; see the notes after them.", "structure": {"cell": {"a": 6.842, "c": 13.266}, "sites": [["Ca", "4e", 0, 0, 0.2997], ["Al", "2a", 0, 0, 0], ["H", "16i", 0.1062, 0.3371, 0.0601], ["S", "4d", 0, 0.5, 0.25], ["Cl", "2b", 0, 0, 0.5], ["O", "8h", 0.0502, 0.2759, 0], ["O", "16i", 0.067, 0.6631, 0.3148], ["F", "4e", 0, 0, 0.1323]], "relaxed_in": "r²SCAN", "starting_structure": "a measured one from the Crystallography Open Database", "slab": {"atoms": 84, "thickness_A": 19.9, "surface_cell": {"a": 6.84, "b": 6.84, "gamma": 90.0}}}, "values": {"mean_surface_energy_J_per_m2": 0.36, "ionisation_energy_eV": [7.2, 8.77], "electron_affinity_eV": [0.89, 2.46], "ionisation_energy_hse06_eV": [7.84, 9.42], "electron_affinity_hse06_eV": [0.57, 2.15], "filled_surface_states_above_valence_top_eV": 0.16, "mean_tensile_surface_stress_averaged_over_directions_N_per_m": 0.3, "outer_atoms_move_out_from_slab_middle_A": [{"O": -0.02}, {"F": -0.02}]}, "ground_state": {"method": "r²SCAN", "program": "dft", "energy_above_hull_meV_per_atom": 2, "magnetic_order": "none"}, "notes_on_the_results": {"notes": ["The gap is wider than any in our tests, so the band edges may be off by more than in those."]}, "run_times": {"this_property": ["The learned potential PET-OMat, first guess at the structure, which DFT may not use (28 atoms): 14 s on 4 vCPUs (Intel Xeon).", "The learned potential PET-OMat, screening and relaxations of candidate slabs, 4 runs: from 5.7 min (at most 128 atoms, 1 face) to 16 min (at most 128 atoms, 9 faces) on 16 vCPUs (AMD EPYC), summing to 41 min.", "r²SCAN single point, 12 runs: from 12 s (84 atoms, 2 k-points, cell with vacuum) to 49 s (168 atoms, 6 k-points, cell with vacuum) on 16 vCPUs, summing to 5.5 min.", "r²SCAN single point, 4 runs: from 8 s (28 atoms, 48 k-points) to 18 s (56 atoms, 9 k-points, cell with vacuum) on 4 vCPUs (AMD EPYC), summing to 51 s.", "r²SCAN relaxation in a fixed cell, 8 runs (cell with vacuum): from 26 s (56 atoms, 9 k-points, 6 steps) to 2.4 min (140 atoms, 6 k-points, 9 steps) on 16 vCPUs, summing to 11 min.", "r²SCAN single point with band energies, 4 runs (cell with vacuum): from 46 s (84 atoms, 9 k-points, bands at 11 k-points) to 2.2 min (140 atoms, 6 k-points, bands at 14 k-points) on 16 vCPUs, summing to 7.3 min.", "r²SCAN single point with band energies, 2 runs (28 atoms, bands at 1 k-point): 5 s (16 k-points) and 5 s (3×3×3 k-mesh) on 4 vCPUs (AMD EPYC).", "HSE06 single point, 5 runs: from 17 s (28 atoms, 16 k-points) to 64 s (84 atoms, 2 k-points, cell with vacuum) on 16 vCPUs, summing to 3.5 min.", "Together these used 18 vCPU-hours.", "These runs were for 4 cuts of its faces together."]}}